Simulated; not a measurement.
{"material": "amorphous SiO₂/largely crystalline HfO₂ with an oxide layer of Zr, at 10.9×10¹⁴ cations/cm²", "family": "thinner and thicker dipole layers between amorphous silica and largely crystalline hafnia", "design": {"dopant": "Zr", "codopant": null, "share": 50, "cations": 12}, "added_cations_1e14_per_cm2": {"Zr": 10.88}, "method": "Learned potentials made this structure. NEP89 quenched the two films, and PET-MAD relaxed them, and then, with every mass set to 25 u, melted the middle of the stack at 5000 K, held it at 3200 K for 4.5 ps, cooled it to 1400 K in 9 ps and then to 100 K, and relaxed it. r²SCAN at 500 eV (PAW, Γ point, dipole correction) then relaxed it for up to 12 steps, towards 0.12 eV/Å. Atoms tagged 0 stayed where the potentials put them, and those tagged 2 moved as one body. The undoped stacks' and crystalline oxides' values were calculated beforehand in the DFT code, with the same PAW files. A threshold shift is the vacuum step of a blank, which is the same stack with a layer of HfO₂, less this stack's. The blank's layer has as many cations as this one. What HSE06 adds to the blank is taken from a blank with eight. No cell was tested for whether bonds still join the silica to the hafnia.", "check_against_measurements": "At this dose the method failed its check. With La, Al and Y, mean shifts from the blank were 0.37 V off, where predicting no shift gives 0.29, though the three came out in the measured order. From the stack with no layer, which wasn't the check's zero, they were 0.20 V off. The measured values were interpolated or scaled from other doses, and the other elements and quantities are unchecked at this one. No measured shift was compared for Zr.", "limits": "There is no silicon channel, gate metal or fixed charge, and the layer was put at the interface by hand. The potentials have no explicit long-range electrostatics. PET-MAD's energies favour large dipoles more than r²SCAN's do, so it probably exaggerates differences between layers. The slab's free faces can set its gap. The melt's height is fixed by an assumed volume for each oxide, which the added thickness mostly repeats.", "note": "This is one small glass. Its step scatters from glass to glass by 0.6 to 1.2 V, depending on the layer, so only the mean of many is a prediction. A state's shares are as the DFT code divides it among the atoms, and another division would give other shares.", "zero_of_the_shifts": "The blank only adds HfO₂ to HfO₂, which should shift nothing, yet its vacuum step lies 0.41 ± 0.05 V from that of the stack with no layer, for an unknown cause. So the zero of these shifts is unsure by about that much, and those from the blank were mostly more negative than the measured ones. This layer's mean shift is negative from the blank and positive from the stack with no layer, so the calculation doesn't show which way it moves a threshold.", "threshold_shift_of_all_cells_V": {"mean": -0.118, "standard_error": 0.066, "cells": 128, "mean_from_the_stack_with_no_layer": 0.292}, "r2SCAN": {"vacuum_step_hafnia_less_silica_eV": -1.668, "slab_gap_eV": 4.426, "highest_filled_state_shares": {"O": 0.95, "Si": 0.0, "Hf": 0.05, "Zr": 0.0}, "lowest_empty_state_shares": {"O": 0.33, "Si": 0.0, "Hf": 0.03, "Zr": 0.64}, "threshold_shift_V": -0.223, "largest_force_left_eV_per_angstrom": 0.118, "dopants": {"Zr": {"effective_coordination_number": 4.99, "oxygen_bond_angstrom": 2.061, "share_of_its_oxygens_on_Si": 0.36, "share_of_its_oxygens_on_Hf": 0.24}}, "Si_O_Si_bridges": 42, "oxygens_on_one_Si": 12, "O_O_bonds": 0}, "structure_from_the_learned_potentials": {"cell_angstrom": [10.5, 10.5, 30.0], "elements": "O Si O O O O O O Si Si O O O Si O O O Si O O Si O O O Si Si O Si Si Si Si O O O O O O Si Si O Si O Si O O O O O Si Si O O O Si O O O Si O O Si O Si O O Si Si O O O O O Hf O O O Hf O O O O O O O O O Hf O Hf O O O O O O O Hf O O O O O Hf O Hf O O O Hf O Hf Hf Hf O O O Hf O Hf Hf O O O Hf Hf O Hf O Hf O O Hf O O O Hf O Hf Hf Hf O Hf O O O Zr Zr O O Zr O O O Zr Zr Zr O O O O O O O Zr Zr O O O O O O O O O O Zr Zr O Zr Zr", "tags": "110000110001111101010001101100011000100010010101110001001001010101101000212111222211222212122122111221111212222212121111211221222122111112122111111111111111111111111111111111111111", "positions_angstrom": [[3.952, 5.904, 14.884], [0.76, 1.135, 9.216], [7.84, 9.416, 5.598], [8.157, 5.403, 7.387], [1.144, 0.239, 5.845], [3.814, 4.537, 5.585], [6.689, 8.82, 10.156], [7.047, 0.906, 9.457], [5.002, 1.686, 6.12], [2.759, 5.348, 6.548], [5.724, 2.92, 5.374], [3.065, 1.792, 11.6], [4.748, 0.109, 10.165], [4.549, 1.513, 11.023], [8.288, 5.521, 12.209], [5.506, 7.34, 11.966], [7.448, 3.324, 8.896], [9.258, 4.6, 11.301], [1.737, 1.59, 7.967], [1.114, 3.376, 16.418], [8.158, 5.497, 5.76], [0.932, 2.723, 5.647], [3.029, 6.828, 5.966], [9.199, 5.044, 9.749], [0.093, 9.824, 11.235], [9.995, 9.21, 8.65], [9.996, 8.689, 10.197], [5.048, 4.849, 14.312], [6.322, 9.556, 6.164], [4.019, 7.942, 6.582], [8.679, 4.283, 8.438], [5.063, 5.651, 10.026], [1.295, 0.051, 10.356], [1.177, 5.092, 6.447], [6.14, 9.698, 7.782], [0.122, 8.522, 5.602], [0.122, 2.145, 12.912], [4.744, 5.787, 8.444], [5.435, 4.437, 5.829], [9.903, 0.354, 8.7], [8.708, 6.847, 13.012], [5.652, 0.36, 5.504], [0.051, 3.935, 6.225], [5.205, 4.88, 12.691], [9.838, 3.474, 7.619], [5.175, 2.686, 10.09], [8.956, 8.503, 7.638], [9.4, 0.439, 11.457], [9.882, 1.993, 11.507], [6.286, 2.261, 8.982], [4.578, 7.365, 8.019], [5.369, 8.294, 5.75], [9.338, 4.465, 5.271], [6.62, 8.493, 11.74], [8.583, 6.984, 5.36], [2.973, 9.179, 6.491], [0.252, 2.359, 10.154], [1.333, 9.26, 6.448], [5.412, 1.902, 7.666], [3.081, 6.091, 11.882], [9.041, 8.372, 6.016], [5.296, 1.693, 12.507], [1.845, 1.586, 6.347], [8.132, 8.081, 12.186], [5.596, 4.886, 7.391], [4.683, 5.996, 11.594], [6.114, 10.084, 9.356], [3.397, 1.702, 5.938], [0.584, 9.352, 12.696], [3.217, 5.222, 8.131], [0.969, 8.95, 8.005], [6.674, 5.241, 5.13], [6.615, 7.763, 24.443], [3.48, 2.574, 17.336], [0.071, 6.024, 24.817], [4.274, 6.052, 21.172], [8.362, 9.286, 19.48], [1.814, 4.275, 19.193], [2.513, 9.52, 24.864], [5.318, 9.512, 24.813], [2.831, 4.265, 23.04], [0.112, 4.276, 22.854], [4.205, 9.497, 21.157], [7.079, 4.332, 19.056], [2.513, 6.015, 24.858], [8.087, 0.766, 23.052], [6.613, 0.764, 24.44], [7.759, 9.517, 24.87], [0.449, 4.289, 20.769], [0.118, 0.767, 22.857], [10.31, 6.742, 13.389], [0.063, 2.528, 24.808], [2.837, 0.765, 23.049], [9.605, 4.349, 19.27], [5.368, 7.757, 22.855], [8.09, 7.77, 23.059], [2.926, 9.49, 19.471], [2.446, 8.533, 15.03], [5.581, 7.896, 16.208], [5.361, 4.262, 22.847], [2.507, 2.52, 24.859], [6.737, 2.342, 20.583], [5.491, 0.766, 20.807], [9.604, 7.68, 19.268], [2.934, 2.577, 19.456], [0.12, 7.781, 22.864], [4.292, 4.288, 19.302], [8.084, 4.271, 23.047], [3.951, 6.014, 23.33], [7.754, 2.517, 24.858], [9.202, 6.02, 23.343], [1.364, 4.269, 24.437], [2.995, 6.008, 19.496], [5.366, 0.759, 22.852], [9.49, 9.49, 21.191], [5.316, 6.008, 24.809], [5.631, 7.724, 20.647], [8.302, 9.393, 17.464], [0.45, 7.748, 20.772], [8.28, 6.005, 19.484], [5.312, 2.515, 24.806], [1.82, 7.777, 19.194], [6.713, 9.662, 20.604], [1.369, 7.77, 24.447], [1.364, 0.769, 24.442], [6.79, 5.997, 20.938], [3.953, 9.516, 23.336], [7.759, 6.013, 24.868], [9.197, 2.52, 23.334], [9.481, 6.022, 21.209], [0.069, 9.528, 24.828], [3.948, 2.516, 23.329], [4.209, 2.496, 21.178], [8.523, 6.0, 16.98], [9.181, 0.748, 19.233], [8.386, 2.723, 19.416], [9.48, 2.542, 21.163], [6.609, 4.264, 24.435], [0.34, 0.77, 20.689], [9.206, 9.52, 23.348], [2.838, 7.768, 23.052], [5.672, 4.263, 20.675], [1.481, 2.496, 20.963], [1.555, 6.02, 21.011], [4.372, 3.414, 14.794], [10.07, 6.381, 15.535], [1.571, 5.504, 13.06], [2.055, 3.67, 13.916], [7.563, 2.077, 15.005], [7.487, 8.067, 16.164], [7.066, 7.655, 19.084], [1.477, 9.547, 20.972], [8.683, 3.088, 11.487], [8.237, 0.736, 16.566], [0.865, 9.627, 14.653], [0.301, 2.459, 14.859], [3.045, 5.973, 17.364], [3.43, 9.553, 17.371], [8.583, 2.632, 17.359], [10.086, 0.673, 15.57], [7.429, 9.847, 15.139], [6.409, 4.896, 15.149], [6.247, 9.753, 12.633], [3.349, 2.006, 13.591], [2.771, 4.318, 16.117], [8.135, 6.929, 14.536], [10.157, 8.332, 15.72], [1.413, 5.801, 15.186], [4.305, 0.781, 19.194], [4.308, 7.725, 19.168], [0.3, 4.74, 11.783], [6.337, 0.927, 17.366], [1.758, 0.769, 19.163], [4.638, 0.73, 14.922], [1.936, 0.988, 14.581], [4.43, 0.829, 17.013], [6.382, 0.702, 13.956], [9.496, 4.267, 14.948], [7.919, 4.052, 16.059], [3.63, 7.675, 16.369]]}, "structure_after_r2SCAN": {"cell_angstrom": [10.5, 10.5, 30.0], "elements": "O Si O O O O O O Si Si O O O Si O O O Si O O Si O O O Si Si O Si Si Si Si O O O O O O Si Si O Si O Si O O O O O Si Si O O O Si O O O Si O O Si O Si O O Si Si O O O O O Hf O O O Hf O O O O O O O O O Hf O Hf O O O O O O O Hf O O O O O Hf O Hf O O O Hf O Hf Hf Hf O O O Hf O Hf Hf O O O Hf Hf O Hf O Hf O O Hf O O O Hf O Hf Hf Hf O Hf O O O Zr Zr O O Zr O O O Zr Zr Zr O O O O O O O Zr Zr O O O O O O O O O O Zr Zr O Zr Zr", "tags": "110000110001111101010001101100011000100010010101110001001001010101101000212111222211222212122122111221111212222212121111211221222122111112122111111111111111111111111111111111111111", "positions_angstrom": [[4.359, 5.921, 14.795], [0.778, 1.119, 9.2], [7.84, 9.416, 5.598], [8.157, 5.403, 7.387], [1.144, 0.239, 5.845], [3.814, 4.537, 5.585], [6.923, 8.784, 10.104], [7.116, 0.889, 9.423], [5.002, 1.686, 6.12], [2.759, 5.348, 6.548], [5.724, 2.92, 5.374], [3.247, 1.632, 11.676], [4.88, -0.009, 10.191], [4.703, 1.4, 11.028], [8.509, 5.499, 12.309], [5.773, 7.253, 11.919], [7.448, 3.324, 8.896], [9.395, 4.578, 11.315], [1.737, 1.59, 7.967], [1.49, 3.334, 16.392], [8.158, 5.497, 5.76], [0.932, 2.723, 5.647], [3.029, 6.828, 5.966], [9.202, 5.018, 9.768], [0.201, 9.8, 11.22], [9.995, 9.21, 8.65], [10.044, 8.692, 10.192], [5.396, 4.826, 14.214], [6.322, 9.556, 6.164], [4.019, 7.942, 6.582], [8.679, 4.283, 8.438], [5.164, 5.618, 9.984], [1.362, 0.036, 10.304], [1.177, 5.092, 6.447], [6.14, 9.698, 7.782], [0.122, 8.522, 5.602], [0.345, 2.129, 12.907], [4.744, 5.787, 8.444], [5.435, 4.437, 5.829], [9.903, 0.354, 8.7], [8.982, 6.843, 13.053], [5.652, 0.36, 5.504], [0.051, 3.935, 6.225], [5.431, 4.792, 12.588], [9.838, 3.474, 7.619], [5.205, 2.61, 10.078], [8.956, 8.503, 7.638], [9.526, 0.428, 11.521], [10.033, 1.98, 11.549], [6.316, 2.229, 8.961], [4.578, 7.365, 8.019], [5.369, 8.294, 5.75], [9.338, 4.465, 5.271], [6.87, 8.415, 11.685], [8.583, 6.984, 5.36], [2.973, 9.179, 6.491], [0.329, 2.344, 10.156], [1.333, 9.26, 6.448], [5.412, 1.902, 7.666], [3.298, 6.082, 11.878], [9.041, 8.372, 6.016], [5.558, 1.624, 12.439], [1.845, 1.586, 6.347], [8.373, 8.035, 12.183], [5.596, 4.886, 7.391], [4.887, 5.95, 11.56], [6.234, 10.031, 9.354], [3.397, 1.702, 5.938], [0.77, 9.3, 12.633], [3.217, 5.222, 8.131], [0.969, 8.95, 8.005], [6.674, 5.241, 5.13], [7.136, 7.712, 24.248], [3.895, 2.501, 17.206], [0.593, 5.974, 24.622], [4.792, 5.991, 20.986], [8.856, 9.259, 19.306], [2.294, 4.228, 19.026], [3.034, 9.47, 24.669], [5.839, 9.461, 24.618], [3.353, 4.215, 22.845], [0.634, 4.226, 22.658], [4.708, 9.446, 20.981], [7.548, 4.255, 18.823], [3.035, 5.964, 24.663], [8.609, 0.716, 22.857], [7.135, 0.713, 24.245], [8.281, 9.466, 24.675], [0.918, 4.249, 20.574], [0.64, 0.717, 22.661], [10.597, 6.712, 13.37], [0.585, 2.477, 24.612], [3.359, 0.715, 22.854], [10.079, 4.296, 19.057], [5.89, 7.707, 22.66], [8.612, 7.72, 22.864], [3.383, 9.432, 19.308], [2.888, 8.549, 14.764], [5.894, 7.886, 16.166], [5.882, 4.212, 22.652], [3.029, 2.469, 24.664], [7.228, 2.287, 20.387], [5.984, 0.716, 20.617], [10.061, 7.639, 19.081], [3.398, 2.519, 19.309], [0.642, 7.731, 22.669], [4.776, 4.243, 19.105], [8.606, 4.221, 22.852], [4.473, 5.964, 23.135], [8.276, 2.466, 24.663], [9.724, 5.97, 23.148], [1.885, 4.218, 24.242], [3.471, 5.961, 19.341], [5.888, 0.708, 22.657], [9.983, 9.432, 21.01], [5.838, 5.957, 24.614], [6.115, 7.689, 20.435], [8.818, 9.385, 17.308], [0.924, 7.686, 20.583], [8.764, 5.95, 19.212], [5.834, 2.465, 24.611], [2.274, 7.718, 19.017], [7.195, 9.589, 20.401], [1.891, 7.72, 24.252], [1.886, 0.719, 24.246], [7.287, 5.983, 20.655], [4.475, 9.465, 23.14], [8.281, 5.963, 24.673], [9.719, 2.47, 23.138], [9.983, 5.965, 20.995], [0.591, 9.478, 24.632], [4.47, 2.466, 23.134], [4.721, 2.455, 20.99], [8.89, 5.977, 16.939], [9.663, 0.698, 19.083], [8.869, 2.665, 19.215], [9.97, 2.513, 20.966], [7.131, 4.214, 24.24], [0.824, 0.725, 20.505], [9.728, 9.47, 23.152], [3.36, 7.718, 22.857], [6.161, 4.217, 20.463], [1.968, 2.451, 20.804], [2.05, 5.97, 20.846], [4.715, 3.427, 14.76], [10.457, 6.384, 15.521], [1.787, 5.413, 12.978], [2.36, 3.615, 13.86], [7.889, 2.061, 14.88], [7.779, 7.962, 16.307], [7.516, 7.638, 18.724], [1.96, 9.496, 20.798], [8.83, 3.068, 11.559], [8.589, 0.675, 16.407], [1.242, 9.599, 14.549], [0.651, 2.418, 14.846], [3.435, 5.948, 17.233], [3.81, 9.511, 17.213], [9.053, 2.563, 17.161], [10.42, 0.604, 15.43], [7.672, 9.79, 15.107], [6.81, 4.897, 14.954], [6.458, 9.674, 12.557], [3.692, 1.964, 13.597], [3.128, 4.284, 16.059], [8.512, 6.991, 14.604], [10.752, 8.281, 15.748], [1.786, 5.775, 15.098], [4.724, 0.712, 19.064], [4.761, 7.688, 19.02], [0.466, 4.716, 11.703], [6.769, 0.902, 17.369], [2.203, 0.728, 18.988], [5.025, 0.729, 14.85], [2.286, 0.958, 14.578], [4.861, 0.764, 16.914], [6.743, 0.624, 13.833], [9.878, 4.25, 14.899], [8.254, 3.959, 15.899], [3.952, 7.629, 16.139]]}, "run_times": ["melt and quench of 2 cells with the learned potential PET-MAD, 64 runs (180 atoms): 3,702 to 5,894 s each on 4 vCPUs (AMD EPYC, Intel Xeon).", "r²SCAN relaxation, 128 runs (180 atoms): 91 to 1,520 s each on 16 vCPUs (AMD EPYC, Intel Xeon).", "HSE06 single point, 4 runs (180 atoms): 464 to 622 s each on 16 vCPUs (AMD EPYC)."]}